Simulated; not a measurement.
{"material": "Nb₃Ge on O-terminated diamond(001)", "family": "contacts to diamond", "design": {"semiconductor": "diamond", "face": "(001)", "contact": "Nb3Ge", "termination": "O"}, "name": "Nb₃Ge on O-terminated diamond(001)", "semiconductor": "diamond", "semiconductor_face": "(001)", "contact": "Nb3Ge", "contact_structure": "A15", "contact_space_group": "Pm-3n", "spin": "none, so any magnetic order is left out", "terminating_element": "O", "segregated_element": null, "method": "Periodic cells of alternating semiconductor and contact, each with two interfaces and its own orientation of the contact, which takes the strain. The learned potential PET-MAD chose each cell's endings and arrangement. Our DFT code then relaxed all but the semiconductor's middle in r²SCAN (PAW, 480 eV). A barrier joins r²SCAN's Fermi level to the bulk's HSE06 band edges through the electrostatic potential in that middle, with spin–orbit coupling in the valence edge. It and the interface energy are means of the cell's two interfaces. The interface energy is against the bulk semiconductor and the strained contact, whose strain energy is the learned potential's, at the chemical potentials given, which are in the middle of any range that is left free, and against the pure element for any added atoms. That with no reservoir has each cell at the potentials that favour it least, of those that the two crystals allow. A relaxation has settled once its forces are under 0.12 eV/Å and the next step promises under 0.03 eV, or once they are under 0.35 eV/Å and two steps have gained under 0.03 eV.", "check_against_measurements": {"summary": "This method failed its comparison with measurements on such contacts. Against published hole barriers of 38 contacts on bare or terminated diamond, it was 0.62 eV off (root mean square), and 0.31 eV too high on average. The difference between two contacts or terminations was 0.66 eV off, which ties with the 0.67 eV of predicting none. Compounds and interface energies are unchecked. That comparison came before terminated faces were made to keep their order, and a rerun of most of those cases was no better. The calculated gap is 5.30 eV, against a measured 5.47 (as quoted by Baumann and Nemanich, Journal of Applied Physics 83, 2072, 1998). So these values are this method's, and aren't known to be a real contact's.", "properties": {}}, "notes": ["with one cell, the barrier is that of the arrangement found, and another search could give a different one", "the interface energy includes the added atoms' binding, against their own gas or crystal, so it can be negative", "every interface is clean and at 0 K; the search lets the outer 3 to 4 Å of each crystal mix, which for a reactive metal can take up most or all of the contact, as that may be only 11 Å thick", "the search is short and can miss the lowest arrangement, and the barriers have no image lowering or band bending", "the k-mesh is shifted to leave out the zone's centre, so states at a band's very edge aren't sampled; a negative barrier means that the Fermi level lies in the band, and its size is rough", "VASP supplied the band edges' small steps from the k-mesh to the true extrema, and the spin–orbit shift", "each face has one terminating atom for each of its outer atoms, and the search favoured arrangements that keep that layer on it under the contact"], "electron_barrier_eV": 3.21, "hole_barrier_eV": 2.09, "hse06_band_gap_eV": 5.3, "interface_energy_J_per_m2": -4.0, "interface_energy_with_no_reservoir_J_per_m2": -3.86, "values_are": "means over the cells", "cells_without_a_result": 0, "barrier_standard_error_eV": 0.52, "barrier_standard_error_is": "from the 0.52 eV by which such a contact's cells usually scatter", "chemical_potentials_against_the_elements_eV": {"C": 0.0, "Nb": -0.22, "Ge": -0.67}, "cells": [{"contact_face": "(110)", "contact_strains_percent": [3.8, -2.1], "area_angstrom2": 38.0, "formula": "C132Ge6Nb21O12", "electron_barrier_eV": 3.21, "hole_barrier_eV": 2.09, "interface_energy_J_per_m2": -4.0, "rough_electron_barriers_at_the_semiconductors_upper_and_lower_faces_from_the_field_in_its_middle_eV": [3.36, 3.06], "k_mesh": [6, 4, 1], "largest_force_eV_per_angstrom": 0.332, "relaxation_settled": true, "thickest_mixed_layer_angstrom": 0.0, "contact_atoms": 27, "contact_atoms_over_3.6_angstrom_from_the_semiconductors": 20, "structure_from_the_learned_potential": {"lattice_angstrom": [[5.035, 0.0, 0.0], [0.0, 7.553, 0.0], [-2.537, -2.701, 34.746]], "species": ["Nb", "Nb", "Ge", "Ge", "Nb", "Nb", "Nb", "O", "O", "O", "O", "O", "O", "C", "C", "C", "C", "C", "C", "C", "C", "C", "C", "C", "C", "C", "C", "C", "C", "C", "C", "C", "C", "C", "C", "C", "C", "C", "C", "C", "C", "C", "C", "C", "C", "C", "C", "C", "C", "C", "C", "C", "C", "C", "C", "C", "C", "C", "C", "C", "C", "C", "C", "C", "C", "C", "C", "C", "C", "C", "C", "C", "C", "C", "C", "C", "C", "C", "C", "C", "C", "C", "C", "C", "C", "C", "C", "C", "C", "C", "C", "C", "C", "C", "C", "C", "C", "C", "C", "C", "C", "C", "C", "C", "C", "C", "C", "C", "C", "C", "C", "C", "C", "C", "C", "C", "C", "C", "C", "C", "C", "C", "C", "C", "C", "C", "C", "C", "C", "C", "C", "C", "C", "C", "C", "C", "C", "C", "C", "C", "C", "C", "C", "C", "C", "O", "O", "O", "O", "O", "O", "Nb", "Nb", "Nb", "Nb", "Nb", "Nb", "Ge", "Ge", "Nb", "Nb", "Nb", "Nb", "Nb", "Nb", "Ge", "Ge", "Nb", "Nb", "Nb", "Nb"], "cartesian_positions_angstrom": [[2.536, 6.673, -13.729], [5.049, 1.141, -13.544], [5.052, 5.919, -12.932], [2.533, 2.178, -12.915], [2.528, 4.916, -11.432], [5.044, 2.522, -11.197], [2.526, 0.103, -11.21], [1.348, 6.27, -10.185], [3.704, 6.277, -10.184], [1.293, 3.798, -10.169], [3.758, 3.792, -10.168], [1.25, 1.277, -10.109], [3.804, 1.274, -10.111], [1.7, 6.291, -8.836], [1.696, 3.775, -8.834], [3.349, 6.288, -8.838], [3.346, 3.776, -8.837], [1.695, 1.272, -8.798], [3.352, 1.276, -8.803], [1.342, 5.04, -8.026], [1.34, 7.554, -8.018], [3.701, 5.038, -8.02], [3.704, 0.0, -8.018], [1.344, 2.524, -8.003], [3.699, 2.526, -8.009], [0.008, -0.0, -7.196], [5.044, 5.034, -7.2], [0.001, 2.526, -7.186], [2.519, -0.007, -7.039], [2.518, 5.03, -7.043], [2.524, 2.524, -7.024], [5.039, 6.296, -6.278], [0.003, 1.26, -6.271], [0.005, 3.782, -6.266], [2.516, 6.288, -6.188], [2.52, 1.255, -6.179], [2.518, 3.781, -6.175], [1.247, 6.294, -5.343], [3.79, 6.296, -5.346], [1.248, 1.258, -5.334], [3.791, 3.778, -5.336], [3.793, 1.252, -5.335], [1.249, 3.776, -5.332], [3.792, 5.038, -4.45], [1.246, 5.037, -4.449], [1.246, 7.55, -4.45], [3.788, 2.516, -4.452], [1.246, 2.517, -4.444], [3.788, 7.55, -4.446], [2.518, 0.0, -3.561], [2.518, 2.518, -3.561], [2.518, 5.036, -3.561], [0.0, 0.0, -3.561], [0.0, 2.518, -3.561], [0.0, 5.036, -3.561], [2.518, 1.259, -2.67], [2.518, 3.777, -2.67], [2.518, 6.294, -2.67], [0.0, 1.259, -2.67], [0.0, 3.777, -2.67], [5.036, 6.294, -2.67], [3.777, 6.294, -1.78], [3.777, 1.259, -1.78], [3.777, 3.777, -1.78], [1.259, 6.294, -1.78], [1.259, 1.259, -1.78], [1.259, 3.777, -1.78], [3.777, 7.553, -0.89], [3.777, 2.518, -0.89], [3.777, 5.036, -0.89], [1.259, 7.553, -0.89], [1.259, 2.518, -0.89], [1.259, 5.036, -0.89], [0.0, 5.036, 0.0], [0.0, 0.0, 0.0], [0.0, 2.518, 0.0], [2.518, 5.036, 0.0], [2.518, 0.0, 0.0], [2.518, 2.518, 0.0], [0.0, 6.294, 0.89], [0.0, 1.259, 0.89], [0.0, 3.777, 0.89], [2.518, 6.294, 0.89], [2.518, 1.259, 0.89], [2.518, 3.777, 0.89], [1.259, 3.777, 1.78], [1.259, 6.294, 1.78], [1.259, 1.259, 1.78], [3.777, 3.777, 1.78], [3.777, 6.294, 1.78], [3.777, 1.259, 1.78], [1.259, 5.036, 2.67], [1.259, 7.553, 2.67], [1.259, 2.518, 2.67], [3.777, 5.036, 2.67], [3.777, 7.553, 2.67], [3.777, 2.518, 2.67], [2.518, 2.518, 3.561], [2.518, 5.036, 3.561], [2.518, 0.0, 3.561], [5.036, 2.518, 3.561], [5.036, 5.036, 3.561], [5.036, 0.0, 3.561], [-0.002, 3.774, 4.445], [5.039, 1.258, 4.448], [5.036, 6.295, 4.446], [2.52, 1.259, 4.447], [2.515, 3.775, 4.456], [2.521, 6.295, 4.456], [1.253, 1.26, 5.33], [3.788, 3.776, 5.335], [1.242, 3.778, 5.341], [3.787, 1.263, 5.332], [3.791, 6.292, 5.335], [1.248, 6.301, 5.334], [3.788, 2.515, 6.232], [1.249, 5.042, 6.232], [1.249, 2.51, 6.231], [3.79, 5.034, 6.23], [3.793, 0.004, 6.223], [1.248, 0.01, 6.228], [2.521, 5.04, 7.075], [2.517, 2.512, 7.075], [2.52, 0.01, 7.068], [5.036, 2.514, 7.173], [0.001, 5.044, 7.169], [5.038, 0.013, 7.165], [2.516, 6.315, 7.92], [2.522, 3.765, 7.92], [2.52, 1.258, 7.946], [5.035, 6.313, 8.086], [5.041, 3.776, 8.089], [0.003, 1.257, 8.115], [1.346, 3.766, 8.894], [1.338, 6.311, 8.898], [3.699, 3.776, 8.896], [3.697, 6.316, 8.894], [3.698, 1.264, 8.938], [1.341, 1.254, 8.937], [1.706, 5.044, 9.649], [3.334, 5.053, 9.644], [3.354, 2.52, 9.753], [1.696, 2.514, 9.753], [1.692, -0.002, 9.766], [3.342, 0.0, 9.763], [3.75, 5.017, 10.945], [1.289, 5.02, 10.952], [1.243, 7.546, 11.079], [3.789, 7.546, 11.078], [3.74, 2.561, 11.086], [1.302, 2.557, 11.086], [5.032, 6.136, 12.065], [2.52, 3.936, 12.196], [1.266, 1.259, 12.758], [3.77, 1.255, 12.76], [5.035, 4.211, 14.034], [2.517, 5.913, 14.056], [5.032, 7.011, 14.731], [2.514, 3.08, 14.786], [5.032, 2.177, 15.619], [2.516, 0.352, 15.612], [1.257, 5.054, 16.568], [3.775, 5.054, 16.57], [5.035, 0.336, 17.515], [2.516, 2.169, 17.502], [5.032, 3.114, 18.344], [2.515, 6.965, 18.413], [5.033, 5.952, 19.28], [2.516, 4.172, 19.273], [1.262, 1.277, 20.247], [3.769, 1.279, 20.252]]}, "structure_relaxed_in_r2scan": {"lattice_angstrom": [[5.035, 0.0, 0.0], [0.0, 7.553, 0.0], [-2.526, -2.837, 34.714]], "species": ["Nb", "Nb", "Ge", "Ge", "Nb", "Nb", "Nb", "O", "O", "O", "O", "O", "O", "C", "C", "C", "C", "C", "C", "C", "C", "C", "C", "C", "C", "C", "C", "C", "C", "C", "C", "C", "C", "C", "C", "C", "C", "C", "C", "C", "C", "C", "C", "C", "C", "C", "C", "C", "C", "C", "C", "C", "C", "C", "C", "C", "C", "C", "C", "C", "C", "C", "C", "C", "C", "C", "C", "C", "C", "C", "C", "C", "C", "C", "C", "C", "C", "C", "C", "C", "C", "C", "C", "C", "C", "C", "C", "C", "C", "C", "C", "C", "C", "C", "C", "C", "C", "C", "C", "C", "C", "C", "C", "C", "C", "C", "C", "C", "C", "C", "C", "C", "C", "C", "C", "C", "C", "C", "C", "C", "C", "C", "C", "C", "C", "C", "C", "C", "C", "C", "C", "C", "C", "C", "C", "C", "C", "C", "C", "C", "C", "C", "C", "C", "C", "O", "O", "O", "O", "O", "O", "Nb", "Nb", "Nb", "Nb", "Nb", "Nb", "Ge", "Ge", "Nb", "Nb", "Nb", "Nb", "Nb", "Nb", "Ge", "Ge", "Nb", "Nb", "Nb", "Nb"], "cartesian_positions_angstrom": [[2.524, 6.807, -13.732], [5.042, 1.291, -13.555], [5.042, 5.989, -12.921], [2.524, 2.286, -12.985], [2.522, 4.908, -11.528], [5.038, 2.478, -11.098], [2.52, 0.13, -11.296], [1.34, 6.284, -10.206], [3.706, 6.284, -10.21], [1.297, 3.786, -10.178], [3.745, 3.786, -10.176], [1.257, 1.277, -10.101], [3.782, 1.277, -10.1], [1.705, 6.288, -8.866], [1.707, 3.772, -8.851], [3.34, 6.287, -8.869], [3.342, 3.772, -8.847], [1.7, 1.274, -8.797], [3.343, 1.274, -8.795], [1.338, 5.034, -8.04], [1.338, 7.55, -8.029], [3.705, 5.034, -8.037], [3.703, -0.003, -8.027], [1.339, 2.529, -8.009], [3.701, 2.528, -8.004], [0.003, -0.004, -7.215], [5.04, 5.042, -7.219], [0.004, 2.517, -7.193], [2.518, -0.003, -7.044], [2.52, 5.044, -7.053], [2.519, 2.53, -7.025], [5.037, 6.299, -6.283], [-0.001, 1.252, -6.276], [-0.0, 3.785, -6.286], [2.519, 6.297, -6.188], [2.519, 1.26, -6.182], [2.52, 3.791, -6.185], [1.251, 6.292, -5.344], [3.788, 6.291, -5.341], [1.248, 1.259, -5.339], [3.791, 3.78, -5.343], [3.788, 1.26, -5.336], [1.248, 3.782, -5.345], [3.791, 5.033, -4.449], [1.244, 5.036, -4.45], [1.246, 7.552, -4.452], [3.789, 2.523, -4.45], [1.246, 2.523, -4.45], [3.79, 7.552, -4.451], [2.518, 0.0, -3.561], [2.518, 2.518, -3.561], [2.518, 5.036, -3.561], [0.0, 0.0, -3.561], [0.0, 2.518, -3.561], [0.0, 5.036, -3.561], [2.518, 1.259, -2.67], [2.518, 3.777, -2.67], [2.518, 6.294, -2.67], [0.0, 1.259, -2.67], [0.0, 3.777, -2.67], [5.036, 6.294, -2.67], [3.777, 6.294, -1.78], [3.777, 1.259, -1.78], [3.777, 3.777, -1.78], [1.259, 6.294, -1.78], [1.259, 1.259, -1.78], [1.259, 3.777, -1.78], [3.777, 7.553, -0.89], [3.777, 2.518, -0.89], [3.777, 5.036, -0.89], [1.259, 7.553, -0.89], [1.259, 2.518, -0.89], [1.259, 5.036, -0.89], [0.0, 5.036, 0.0], [0.0, 0.0, 0.0], [0.0, 2.518, 0.0], [2.518, 5.036, 0.0], [2.518, 0.0, 0.0], [2.518, 2.518, 0.0], [0.0, 6.294, 0.89], [0.0, 1.259, 0.89], [0.0, 3.777, 0.89], [2.518, 6.294, 0.89], [2.518, 1.259, 0.89], [2.518, 3.777, 0.89], [1.259, 3.777, 1.78], [1.259, 6.294, 1.78], [1.259, 1.259, 1.78], [3.777, 3.777, 1.78], [3.777, 6.294, 1.78], [3.777, 1.259, 1.78], [1.259, 5.036, 2.67], [1.259, 7.553, 2.67], [1.259, 2.518, 2.67], [3.777, 5.036, 2.67], [3.777, 7.553, 2.67], [3.777, 2.518, 2.67], [2.518, 2.518, 3.561], [2.518, 5.036, 3.561], [2.518, 0.0, 3.561], [5.036, 2.518, 3.561], [5.036, 5.036, 3.561], [5.036, 0.0, 3.561], [-0.0, 3.776, 4.446], [5.034, 1.259, 4.442], [5.033, 6.295, 4.448], [2.516, 1.259, 4.458], [2.522, 3.775, 4.457], [2.516, 6.296, 4.458], [1.242, 1.261, 5.338], [3.792, 3.778, 5.343], [1.248, 3.777, 5.339], [3.792, 1.255, 5.338], [3.787, 6.294, 5.34], [1.245, 6.293, 5.34], [3.791, 2.512, 6.229], [1.245, 5.034, 6.234], [1.248, 2.515, 6.231], [3.791, 5.038, 6.233], [3.79, 0.002, 6.232], [1.244, 0.005, 6.226], [2.518, 5.037, 7.073], [2.52, 2.51, 7.073], [2.515, 0.013, 7.069], [5.036, 2.506, 7.171], [-0.0, 5.038, 7.178], [5.038, 0.012, 7.171], [2.514, 6.318, 7.916], [2.518, 3.759, 7.915], [2.52, 1.259, 7.95], [5.033, 6.311, 8.087], [5.038, 3.763, 8.091], [0.001, 1.258, 8.119], [1.339, 3.77, 8.895], [1.334, 6.31, 8.896], [3.697, 3.769, 8.892], [3.696, 6.31, 8.896], [3.7, 1.256, 8.942], [1.34, 1.253, 8.943], [1.698, 5.046, 9.658], [3.332, 5.044, 9.654], [3.344, 2.515, 9.761], [1.697, 2.514, 9.758], [1.687, -0.006, 9.771], [3.342, -0.003, 9.767], [3.743, 5.023, 10.951], [1.287, 5.023, 10.955], [1.242, 7.531, 11.076], [3.787, 7.532, 11.074], [3.731, 2.547, 11.084], [1.306, 2.545, 11.08], [5.032, 6.11, 12.1], [2.516, 3.955, 12.249], [1.256, 1.253, 12.768], [3.776, 1.252, 12.768], [5.033, 4.192, 13.982], [2.515, 5.881, 13.992], [5.033, 7.007, 14.722], [2.516, 3.05, 14.789], [5.033, 2.158, 15.582], [2.516, 0.324, 15.597], [1.253, 5.061, 16.546], [3.778, 5.06, 16.545], [5.033, 0.371, 17.491], [2.516, 2.163, 17.479], [5.033, 3.145, 18.26], [2.516, 6.947, 18.318], [5.034, 5.906, 19.201], [2.516, 4.176, 19.243], [1.255, 1.276, 20.146], [3.776, 1.276, 20.146]]}}], "notes_on_the_results": {"notes": ["the search could add or remove atoms at the chemical potentials given, as if from a reservoir, and the interface energy includes what that gained; had the two crystals been their only source, with pure elements left over, the same cells would give −3.86 J/m², or less if those elements reacted in turn"]}, "run_times": ["structure search with the learned potential PET-MAD, 2 runs (120 to 171 atoms): 1,109 to 1,202 s each on 16 vCPUs (AMD EPYC, Intel Xeon).", "r²SCAN relaxation in our DFT code (171 atoms): 329 s on 16 vCPUs (AMD EPYC).", "r²SCAN single point in our DFT code (171 atoms): 597 s on 16 vCPUs (Intel Xeon)."]}